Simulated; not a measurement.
{"material": "amorphous SiO₂/largely crystalline HfO₂ with an oxide layer of Lu, at 3.6×10¹⁴ cations/cm²", "family": "thinner and thicker dipole layers between amorphous silica and largely crystalline hafnia", "design": {"dopant": "Lu", "codopant": null, "share": 50, "cations": 4}, "added_cations_1e14_per_cm2": {"Lu": 3.63}, "method": "Learned potentials made this structure. NEP89 quenched the two films, and PET-MAD relaxed them, and then, with every mass set to 25 u, melted the middle of the stack at 5000 K, held it at 3200 K for 4.5 ps, cooled it to 1400 K in 9 ps and then to 100 K, and relaxed it. r²SCAN at 500 eV (PAW, Γ point, dipole correction) then relaxed it for up to 12 steps, towards 0.12 eV/Å. Atoms tagged 0 stayed where the potentials put them, and those tagged 2 moved as one body. The undoped stacks' and crystalline oxides' values were calculated beforehand in the DFT code, with the same PAW files. A threshold shift is the vacuum step of a blank, which is the same stack with a layer of HfO₂, less this stack's. The blank's layer has as many cations as this one. What HSE06 adds to the blank is taken from a blank with eight. No cell was tested for whether bonds still join the silica to the hafnia.", "check_against_measurements": "At this dose the method failed its check. With La, Al and Y, mean shifts from the blank were 0.165 V off, where predicting no shift gives 0.166, though the three came out in the measured order. From the stack with no layer, which wasn't the check's zero, they were 0.05 V off. The measured values were interpolated or scaled from other doses, and the other elements and quantities are unchecked at this one. No measured shift was compared for Lu.", "limits": "There is no silicon channel, gate metal or fixed charge, and the layer was put at the interface by hand. The potentials have no explicit long-range electrostatics. PET-MAD's energies favour large dipoles more than r²SCAN's do, so it probably exaggerates differences between layers. The slab's free faces can set its gap. The melt's height is fixed by an assumed volume for each oxide, which the added thickness mostly repeats.", "note": "This is one small glass. Its step scatters from glass to glass by 0.6 to 1.2 V, depending on the layer, so only the mean of many is a prediction. A state's shares are as the DFT code divides it among the atoms, and another division would give other shares.", "zero_of_the_shifts": "The blank only adds HfO₂ to HfO₂, which should shift nothing, yet its vacuum step lies 0.21 ± 0.05 V from that of the stack with no layer, for an unknown cause. So the zero of these shifts is unsure by about that much, and those from the blank were mostly more negative than the measured ones. This layer's mean shift is negative from the blank and positive from the stack with no layer, so the calculation doesn't show which way it moves a threshold.", "threshold_shift_of_all_cells_V": {"mean": -0.047, "standard_error": 0.087, "cells": 128, "mean_from_the_stack_with_no_layer": 0.166}, "r2SCAN": {"vacuum_step_hafnia_less_silica_eV": 0.015, "slab_gap_eV": 2.076, "highest_filled_state_shares": {"O": 0.92, "Si": 0.01, "Hf": 0.03, "Lu": 0.04}, "lowest_empty_state_shares": {"O": 0.47, "Si": 0.53, "Hf": 0.0, "Lu": 0.0}, "threshold_shift_V": -1.586, "largest_force_left_eV_per_angstrom": 0.047, "dopants": {"Lu": {"effective_coordination_number": 5.01, "oxygen_bond_angstrom": 2.209, "share_of_its_oxygens_on_Si": 0.39, "share_of_its_oxygens_on_Hf": 0.72}}, "Si_O_Si_bridges": 41, "oxygens_on_one_Si": 13, "O_O_bonds": 0}, "structure_from_the_learned_potentials": {"cell_angstrom": [10.5, 10.5, 28.0], "elements": "O O O O O Si Si O O O O O O O Si O O Si O O O Si Si Si Si O O Si O O O Si O Si O O O O O O O Si O O O Si O Si O O Si Si O O Si O Si O O Si Si O O O Si O Si O O Si O Si Hf Hf Hf Hf Hf O O O O Hf O O Hf O Hf Hf Hf O O O O Hf O Hf O O O O O O O O O O O O O O O Hf Hf O Hf O Hf O O O Hf O Hf O O O O Hf O Hf O Hf Hf Hf O O O O O O O O O Hf O Lu O Lu Lu O O Lu O O", "tags": "1110111100111110000111101000101100000110110110000100000100101100011000012121212121222121221112221112222122112112122122121111221111112122122122111111111111", "positions_angstrom": [[3.045, 4.801, 17.039], [2.488, 10.226, 10.546], [2.345, 4.545, 10.148], [6.349, 4.383, 5.96], [6.746, 7.884, 10.046], [8.057, 8.544, 15.659], [1.371, 9.624, 13.686], [4.618, 6.177, 15.336], [3.03, 7.819, 6.312], [0.044, 4.913, 8.69], [10.48, 0.262, 10.163], [3.244, 3.634, 12.422], [0.906, 6.498, 12.454], [8.512, 2.427, 12.46], [1.25, 0.662, 11.095], [4.617, 9.996, 6.48], [5.6, 1.878, 5.966], [1.66, 4.864, 8.746], [2.139, 3.711, 7.714], [8.534, 7.091, 15.051], [9.302, 5.056, 13.553], [6.71, 9.838, 13.391], [2.471, 8.896, 9.634], [7.954, 4.515, 6.224], [7.916, 5.574, 12.778], [3.749, 8.804, 8.661], [10.024, 2.492, 7.646], [2.183, 3.877, 6.093], [6.63, 2.605, 10.264], [4.959, 3.397, 8.039], [3.543, 6.458, 12.797], [7.944, 3.123, 11.139], [3.728, 3.622, 5.663], [8.817, 10.15, 6.36], [9.662, 0.844, 5.628], [1.021, 2.878, 5.498], [1.15, 9.013, 8.659], [5.726, 8.59, 13.44], [8.29, 7.079, 12.129], [2.187, 6.271, 8.151], [0.077, 8.73, 14.003], [2.858, 3.21, 10.972], [5.723, 0.973, 8.439], [9.258, 8.543, 10.085], [2.43, 7.569, 10.533], [6.803, 7.678, 8.511], [1.872, 5.429, 5.685], [10.202, 9.527, 9.142], [5.679, 7.827, 7.342], [1.567, 2.207, 10.912], [5.149, 3.364, 6.412], [10.038, 2.383, 6.018], [9.385, 9.998, 7.861], [8.171, 4.303, 7.839], [5.798, 0.552, 6.856], [4.034, 2.384, 10.172], [9.48, 3.697, 8.588], [8.848, 3.365, 5.478], [7.529, 9.648, 11.918], [4.233, 8.568, 7.147], [8.041, 8.331, 11.156], [9.131, 3.124, 10.016], [7.244, 10.468, 6.477], [8.555, 5.945, 5.707], [9.135, 7.288, 6.427], [1.71, 6.559, 15.143], [5.367, 2.368, 9.28], [8.223, 7.359, 7.786], [0.26, 7.228, 6.604], [1.817, 6.752, 6.64], [8.934, 8.699, 5.625], [2.31, 7.192, 12.097], [0.915, 1.389, 22.086], [2.234, 2.94, 16.606], [3.509, 3.14, 21.001], [10.074, 8.339, 18.345], [8.758, 6.639, 20.978], [9.213, 8.91, 16.691], [2.393, 4.888, 20.706], [6.162, 3.142, 18.778], [7.638, 4.89, 20.693], [6.578, 5.945, 15.822], [4.88, 3.144, 22.474], [7.322, 10.134, 22.511], [6.174, 1.388, 22.097], [9.338, 10.219, 18.887], [3.51, 6.641, 20.998], [2.436, 6.743, 17.085], [8.756, 10.139, 20.977], [2.067, 3.137, 22.522], [7.59, 4.694, 11.459], [2.437, 8.661, 12.878], [5.86, 0.695, 13.686], [6.175, 4.889, 22.094], [10.124, 3.139, 22.453], [0.919, 4.887, 22.088], [7.311, 2.856, 15.027], [3.811, 1.314, 16.668], [3.857, 3.083, 15.029], [4.92, 1.396, 20.516], [4.92, 8.39, 20.514], [7.323, 6.639, 22.509], [2.065, 6.64, 22.515], [3.783, 8.349, 16.612], [7.639, 8.389, 20.69], [10.167, 1.393, 20.496], [5.801, 4.119, 16.54], [3.584, 2.99, 18.802], [10.167, 8.393, 20.498], [0.586, 6.378, 17.694], [4.011, 10.139, 18.726], [6.176, 8.387, 22.093], [9.832, 4.937, 18.292], [7.323, 3.14, 22.511], [0.919, 8.39, 22.086], [0.722, 3.454, 17.978], [3.508, 10.142, 20.997], [4.879, 10.142, 22.469], [6.312, 1.274, 16.94], [2.064, 10.14, 22.518], [7.511, 3.018, 17.168], [8.924, 6.726, 18.916], [10.146, 1.548, 18.244], [7.852, 9.716, 14.558], [10.126, 6.64, 22.452], [4.879, 6.641, 22.474], [1.49, 8.697, 17.82], [5.505, 2.005, 15.147], [2.264, 9.982, 14.984], [10.44, 6.757, 14.191], [8.837, 3.104, 18.872], [4.822, 4.731, 18.305], [8.756, 3.14, 20.978], [4.927, 1.523, 18.427], [2.391, 1.392, 20.703], [10.167, 4.888, 20.5], [9.196, 1.935, 16.556], [2.394, 8.393, 20.705], [4.917, 4.894, 20.515], [3.676, 6.637, 18.801], [10.123, 10.145, 22.451], [7.638, 1.389, 20.7], [1.351, 1.059, 17.343], [2.696, 10.089, 16.982], [8.473, 4.813, 16.783], [3.04, 4.765, 14.139], [6.734, 5.549, 13.837], [5.264, 8.105, 18.239], [9.341, 2.96, 14.362], [6.122, 6.207, 17.964], [1.0, 0.351, 12.681], [4.064, 7.956, 14.366], [6.63, 8.104, 16.353], [1.102, 3.464, 15.076]]}, "structure_after_r2SCAN": {"cell_angstrom": [10.5, 10.5, 28.0], "elements": "O O O O O Si Si O O O O O O O Si O O Si O O O Si Si Si Si O O Si O O O Si O Si O O O O O O O Si O O O Si O Si O O Si Si O O Si O Si O O Si Si O O O Si O Si O O Si O Si Hf Hf Hf Hf Hf O O O O Hf O O Hf O Hf Hf Hf O O O O Hf O Hf O O O O O O O O O O O O O O O Hf Hf O Hf O Hf O O O Hf O Hf O O O O Hf O Hf O Hf Hf Hf O O O O O O O O O Hf O Lu O Lu Lu O O Lu O O", "tags": "1110111100111110000111101000101100000110110110000100000100101100011000012121212121222121221112221112222122112112122122121111221111112122122122111111111111", "positions_angstrom": [[2.908, 4.792, 16.858], [2.477, 10.244, 10.526], [2.361, 4.554, 10.137], [6.349, 4.383, 5.96], [6.741, 7.906, 10.035], [7.952, 8.537, 15.523], [1.244, 9.59, 13.583], [4.529, 6.182, 15.204], [3.03, 7.819, 6.312], [0.044, 4.913, 8.69], [10.467, 0.286, 10.125], [3.264, 3.616, 12.389], [0.791, 6.463, 12.326], [8.449, 2.404, 12.405], [1.232, 0.682, 11.058], [4.617, 9.996, 6.48], [5.6, 1.878, 5.966], [1.66, 4.864, 8.746], [2.139, 3.711, 7.714], [8.394, 7.079, 14.907], [9.21, 5.042, 13.468], [6.607, 9.851, 13.264], [2.466, 8.908, 9.626], [7.954, 4.515, 6.224], [7.842, 5.569, 12.687], [3.749, 8.804, 8.661], [10.024, 2.492, 7.646], [2.183, 3.877, 6.093], [6.61, 2.602, 10.236], [4.959, 3.397, 8.039], [3.44, 6.436, 12.712], [7.922, 3.119, 11.091], [3.728, 3.622, 5.663], [8.817, 10.15, 6.36], [9.662, 0.844, 5.628], [1.021, 2.878, 5.498], [1.15, 9.013, 8.659], [5.628, 8.597, 13.279], [8.258, 7.086, 12.093], [2.187, 6.271, 8.151], [-0.077, 8.715, 13.828], [2.854, 3.203, 10.947], [5.723, 0.973, 8.439], [9.263, 8.544, 10.079], [2.391, 7.551, 10.464], [6.803, 7.678, 8.511], [1.872, 5.429, 5.685], [10.202, 9.527, 9.142], [5.679, 7.827, 7.342], [1.546, 2.227, 10.872], [5.149, 3.364, 6.412], [10.038, 2.383, 6.018], [9.385, 9.998, 7.861], [8.171, 4.303, 7.839], [5.798, 0.552, 6.856], [4.007, 2.364, 10.139], [9.48, 3.697, 8.588], [8.848, 3.365, 5.478], [7.499, 9.684, 11.84], [4.233, 8.568, 7.147], [8.027, 8.348, 11.132], [9.132, 3.091, 9.997], [7.244, 10.468, 6.477], [8.555, 5.945, 5.707], [9.135, 7.288, 6.427], [1.596, 6.582, 14.999], [5.35, 2.357, 9.272], [8.223, 7.359, 7.786], [0.26, 7.228, 6.604], [1.817, 6.752, 6.64], [8.934, 8.699, 5.625], [2.204, 7.152, 12.012], [0.778, 1.349, 21.907], [2.121, 2.895, 16.5], [3.372, 3.099, 20.822], [9.947, 8.293, 18.186], [8.62, 6.599, 20.799], [9.164, 8.881, 16.499], [2.256, 4.848, 20.527], [6.022, 3.112, 18.611], [7.501, 4.85, 20.514], [6.481, 5.928, 15.678], [4.743, 3.103, 22.296], [7.185, 10.093, 22.332], [6.037, 1.348, 21.918], [9.17, 10.172, 18.708], [3.373, 6.601, 20.82], [2.299, 6.734, 16.952], [8.618, 10.099, 20.798], [1.929, 3.097, 22.343], [7.584, 4.702, 11.346], [2.304, 8.628, 12.774], [5.743, 0.702, 13.516], [6.037, 4.849, 21.916], [9.987, 3.099, 22.274], [0.782, 4.846, 21.909], [7.188, 2.836, 14.877], [3.699, 1.242, 16.516], [3.713, 3.041, 14.947], [4.782, 1.355, 20.337], [4.783, 8.349, 20.335], [7.186, 6.599, 22.33], [1.928, 6.599, 22.336], [3.67, 8.329, 16.468], [7.502, 8.348, 20.511], [10.029, 1.352, 20.317], [5.686, 4.098, 16.374], [3.444, 2.948, 18.596], [10.03, 8.353, 20.319], [0.442, 6.346, 17.51], [3.878, 10.102, 18.581], [6.039, 8.346, 21.914], [9.713, 4.899, 18.129], [7.185, 3.1, 22.332], [0.781, 8.35, 21.907], [0.593, 3.408, 17.847], [3.37, 10.102, 20.819], [4.741, 10.102, 22.291], [6.193, 1.251, 16.77], [1.927, 10.1, 22.34], [7.38, 2.988, 17.013], [8.788, 6.687, 18.733], [10.01, 1.5, 18.086], [7.719, 9.728, 14.454], [9.988, 6.6, 22.273], [4.742, 6.601, 22.295], [1.378, 8.646, 17.708], [5.382, 1.994, 14.996], [2.127, 9.923, 14.884], [10.323, 6.744, 14.062], [8.695, 3.064, 18.694], [4.692, 4.705, 18.124], [8.619, 3.1, 20.799], [4.806, 1.487, 18.261], [2.254, 1.351, 20.524], [10.03, 4.847, 20.321], [9.078, 1.893, 16.395], [2.257, 8.353, 20.526], [4.78, 4.854, 20.336], [3.555, 6.598, 18.634], [9.986, 10.105, 22.273], [7.501, 1.348, 20.521], [1.221, 1.019, 17.202], [2.566, 10.052, 16.87], [8.373, 4.766, 16.595], [2.954, 4.771, 14.101], [6.617, 5.518, 13.688], [5.15, 8.077, 18.092], [9.258, 2.948, 14.314], [6.002, 6.171, 17.809], [0.94, 0.37, 12.628], [3.968, 7.968, 14.247], [6.537, 8.108, 16.24], [0.99, 3.479, 14.973]]}, "run_times": ["melt and quench of 2 cells with the learned potential PET-MAD, 64 runs (154 atoms): 1,735 to 4,875 s each on 4 vCPUs (AMD EPYC, Intel Xeon).", "r²SCAN relaxation, 128 runs (154 atoms): 93 to 988 s each on 16 vCPUs (AMD EPYC, Intel Xeon).", "HSE06 single point, 4 runs (154 atoms): 385 to 633 s each on 16 vCPUs (AMD EPYC, Intel Xeon)."]}